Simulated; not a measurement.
{"series": "Capture at the (+2/+1) level of O_N in β-Si₃N₄, alone and with a neighbouring defect", "what_changes": "the neighbour", "about": "These values are gathered from the members' own records, and the series may have further members that aren't given here. A pair of members is compared in the methods that have both. The methods disagree on it if two put it in opposite orders, each by more than any stated margin, and it's otherwise too close to tell if one is within that margin. Signs are counted likewise. A percentage is null where the mean size is within the margin. Agreement between methods doesn't show that they're right.", "quantities": [{"quantity": "the level above the valence band, in eV", "methods_and_checks": ["DFT, in supercells of 120 to 224 sites, with the screened hybrid HSE06, r²SCAN with 1/ε∞ of exact exchange (DD-r²SCAN), the middle-range hybrid HISS and plain r²SCAN. Each has its own band edges and its own curves, along the line between the two charges' minima. A small v is a vacancy. HSE06's levels passed their lab check, missing 55 measured ones, mostly in Si, Ge and GaN, by 0.13 eV on average (10% of the gap), while HISS's and r²SCAN's failed it. HSE06's differences within a host missed by 0.14 eV, nearly their own mean size, its only three in oxides were about 0.4 eV too shallow, and no gate oxide or silicon nitride was checked."], "members": [{"member": "O_N–H_i", "note": "It lies on site 1 of N's 2 kinds (3 Si at a mean 1.73 Å in the crystal). +1 is never the stable charge. Its own record has further notes."}, {"member": "O_N–Si_N", "note": "It lies on site 1 of N's 2 kinds (3 Si at a mean 1.73 Å in the crystal) and site 1 of N's 2 kinds (3 Si at a mean 1.73 Å in the crystal). +1 is never the stable charge. Its own record has further notes.", "DD-r²SCAN": 3.67, "HISS": 3.72, "r²SCAN": 2.47}, {"member": "O_N–P_Si", "note": "It lies on site 1 of N's 2 kinds (3 Si at a mean 1.73 Å in the crystal). +1 is never the stable charge. Its own record has further notes. In O_N–P_Si(+1), P has left its site.", "DD-r²SCAN": 2.45, "HISS": 2.53, "r²SCAN": 1.31}]}, {"quantity": "the mean of the two charges' relaxation energies, in eV", "methods_and_checks": ["DFT, in supercells of 120 to 224 sites, with the screened hybrid HSE06, r²SCAN with 1/ε∞ of exact exchange (DD-r²SCAN), the middle-range hybrid HISS and plain r²SCAN. Each has its own band edges and its own curves, along the line between the two charges' minima. A small v is a vacancy. These missed their lab check: 20 in HSE06, mostly in GaN, were too large by 0.17 eV on average (53% of their mean), as an offset and not a factor, though changes within a host were good to 28%."], "members": [{"member": "O_N–H_i", "note": "It lies on site 1 of N's 2 kinds (3 Si at a mean 1.73 Å in the crystal). +1 is never the stable charge. Its own record has further notes. HSE06's, HISS's and r²SCAN's rest on an extended curve."}, {"member": "O_N–Si_N", "note": "It lies on site 1 of N's 2 kinds (3 Si at a mean 1.73 Å in the crystal) and site 1 of N's 2 kinds (3 Si at a mean 1.73 Å in the crystal). +1 is never the stable charge. Its own record has further notes.", "DD-r²SCAN": 1.54, "HISS": 1.58, "r²SCAN": 1.41}, {"member": "O_N–P_Si", "note": "It lies on site 1 of N's 2 kinds (3 Si at a mean 1.73 Å in the crystal). +1 is never the stable charge. Its own record has further notes. In O_N–P_Si(+1), P has left its site.", "DD-r²SCAN": 2.87, "HISS": 2.97, "r²SCAN": 2.51}]}, {"quantity": "the classical barrier to capturing an electron, in eV, where the level is in the gap and the curves give one under 2.5", "methods_and_checks": ["DFT, in supercells of 120 to 224 sites, with the screened hybrid HSE06, r²SCAN with 1/ε∞ of exact exchange (DD-r²SCAN), the middle-range hybrid HISS and plain r²SCAN. Each has its own band edges and its own curves, along the line between the two charges' minima. A small v is a vacancy. These missed their lab check: half of 16 in HSE06 were 0.12 to 2.3 eV where the measured activation energy is under 0.09, so a high one doesn't show that the real capture is slow."], "members": [{"member": "O_N–H_i", "note": "It lies on site 1 of N's 2 kinds (3 Si at a mean 1.73 Å in the crystal). +1 is never the stable charge. Its own record has further notes. HSE06's, HISS's and r²SCAN's rest on an extended curve."}, {"member": "O_N–Si_N", "note": "It lies on site 1 of N's 2 kinds (3 Si at a mean 1.73 Å in the crystal) and site 1 of N's 2 kinds (3 Si at a mean 1.73 Å in the crystal). +1 is never the stable charge. Its own record has further notes."}, {"member": "O_N–P_Si", "note": "It lies on site 1 of N's 2 kinds (3 Si at a mean 1.73 Å in the crystal). +1 is never the stable charge. Its own record has further notes. In O_N–P_Si(+1), P has left its site. HSE06's is not found, as the level stops moving. In HSE06 the carrier moves to other atoms on the way to the conduction band, and the curves follow it."}]}, {"quantity": "the classical barrier to capturing a hole, in eV, where the level is in the gap and the curves give one under 2.5", "methods_and_checks": ["DFT, in supercells of 120 to 224 sites, with the screened hybrid HSE06, r²SCAN with 1/ε∞ of exact exchange (DD-r²SCAN), the middle-range hybrid HISS and plain r²SCAN. Each has its own band edges and its own curves, along the line between the two charges' minima. A small v is a vacancy. These missed their lab check: half of 16 in HSE06 were 0.12 to 2.3 eV where the measured activation energy is under 0.09, so a high one doesn't show that the real capture is slow."], "members": [{"member": "O_N–H_i", "note": "It lies on site 1 of N's 2 kinds (3 Si at a mean 1.73 Å in the crystal). +1 is never the stable charge. Its own record has further notes."}, {"member": "O_N–Si_N", "note": "It lies on site 1 of N's 2 kinds (3 Si at a mean 1.73 Å in the crystal) and site 1 of N's 2 kinds (3 Si at a mean 1.73 Å in the crystal). +1 is never the stable charge. Its own record has further notes."}, {"member": "O_N–P_Si", "note": "It lies on site 1 of N's 2 kinds (3 Si at a mean 1.73 Å in the crystal). +1 is never the stable charge. Its own record has further notes. In O_N–P_Si(+1), P has left its site.", "DD-r²SCAN": 0.0}]}]}